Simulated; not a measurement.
{"material": "amorphous Sn₄₉In₃₁Al₂₀ oxide", "nominal_atomic_percent": {"Al": 7.29, "In": 11.29, "O": 63.57, "Sn": 17.85}, "how_its_cells_were_made": "The learned potential PET-MAD-S 1.6 cooled 6 melts of about 99 atoms (starting temperature 3400 to 4100 K) at 74 to 89 K/ps, with its pressure corrected to DFT's, to 45% of their starting temperature, and then to 300 K in a few ps. VASP, in r²SCAN+rVV10 without spin, then relaxed each glass's atoms and volume at 0 K. Springs kept the hot anions from pairing. So fast a quench leaves more disorder than a real glass has, and the composition may really crystallise or unmix.", "cell": "Number 3 of 6. One cell's values scatter about the glass's.", "atoms_in_the_cell": {"Al": 7, "In": 11, "O": 63, "Sn": 18}, "structure": {"method": "A learned potential's quench, last relaxed in r²SCAN+rVV10 by our DFT code.", "cubic_cell_side_angstrom": 10.764, "positions_angstrom": {"Al": [[3.77, 7.13, 6.32], [8.77, 8.98, 0.44], [1.86, 9.67, 6.97], [6.25, 6.29, 4.89], [0.51, 7.41, 1.55], [4.31, 10.57, 1.32], [5.98, 3.25, 9.43]], "In": [[6.57, 6.52, 8.41], [3.27, 1.23, 8.87], [4.03, 4.18, 3.38], [10.03, 9.66, 8.44], [6.0, 9.44, 6.52], [2.22, 7.4, 9.07], [4.32, 4.1, 6.86], [1.93, 1.95, 2.69], [1.14, 10.19, 0.23], [6.49, 9.01, 2.95], [5.48, 1.31, 4.35]], "O": [[2.91, 10.75, 2.4], [4.97, 5.11, 5.13], [4.25, 7.65, 9.87], [7.66, 5.88, 10.15], [0.1, 6.07, 2.71], [6.48, 3.09, 0.33], [0.13, 9.41, 6.54], [6.81, 0.43, 5.65], [7.99, 1.82, 2.69], [8.21, 7.96, 5.65], [3.67, 2.84, 1.61], [8.51, 6.09, 7.67], [4.61, 2.07, 6.4], [1.24, 3.65, 1.55], [2.34, 5.19, 9.67], [8.2, 4.89, 2.14], [1.94, 0.63, 7.46], [4.46, 8.78, 1.9], [4.71, 10.61, 7.93], [9.46, 2.93, 0.46], [10.34, 6.13, 0.43], [5.18, 5.69, 0.78], [5.7, 10.69, 0.06], [2.29, 4.53, 4.56], [7.8, 5.39, 4.94], [2.35, 3.2, 7.24], [10.61, 4.55, 6.24], [1.12, 2.01, 4.73], [10.37, 8.9, 1.17], [1.93, 7.69, 0.42], [5.71, 0.39, 2.4], [5.09, 9.58, 4.5], [0.25, 7.08, 5.25], [0.45, 6.62, 8.2], [1.63, 2.15, 9.99], [3.56, 2.04, 4.07], [3.26, 10.5, 10.54], [7.02, 2.02, 8.71], [1.56, 8.16, 2.95], [4.23, 2.9, 9.53], [9.85, 3.53, 3.62], [9.84, 1.94, 7.5], [3.09, 8.42, 7.31], [5.95, 3.21, 3.51], [8.42, 10.27, 7.22], [9.71, 0.7, 4.71], [6.27, 6.9, 3.23], [10.27, 0.36, 9.87], [3.03, 5.82, 2.37], [2.5, 10.29, 5.33], [1.3, 9.31, 8.95], [3.04, 5.81, 7.21], [8.51, 9.56, 3.47], [8.18, 2.83, 5.63], [5.59, 7.27, 6.32], [9.11, 8.25, 9.63], [0.42, 0.72, 1.87], [8.35, 10.67, 0.93], [7.39, 8.14, 1.16], [6.47, 8.59, 8.47], [3.24, 7.43, 4.71], [10.5, 4.25, 9.01], [5.8, 4.62, 8.28]], "Sn": [[9.43, 0.43, 2.67], [7.83, 3.66, 3.75], [10.39, 2.32, 9.58], [7.84, 1.46, 7.07], [2.73, 3.67, 0.09], [4.97, 9.45, 9.46], [1.64, 6.28, 4.0], [9.26, 9.62, 5.4], [9.39, 6.24, 5.88], [6.99, 6.18, 1.29], [6.94, 1.35, 1.0], [3.76, 7.07, 1.06], [1.28, 4.79, 7.75], [10.23, 2.69, 5.51], [2.69, 1.6, 5.85], [9.57, 6.17, 9.38], [10.18, 4.42, 1.67], [3.1, 9.23, 3.75]]}}, "density": {"method": "The volume that VASP's r²SCAN+rVV10 gave after the learned potential's quench.", "known_error": "It was 4% from the measured density (root mean square) in 45 oxide glasses and dense films.", "g_per_cm3": 6.12}, "thermal_conductivity": {"method": "Calculated by the harmonic theory of Allen and Feldman, in r²SCAN+rVV10 without spin, by our plane-wave PAW DFT code. That relaxed the cell's atoms again at its volume, to 0.003 eV/Å, and found its force constants by perturbation theory, at 500 eV and Γ. They were interpolated to 4×4×4 wavevectors, with the long-ranged forces of the Born charges. A mode's diffusivity sums its couplings to the others by the heat flux, and we gave that sum's delta function a Gaussian's standard deviation of 1.1 meV, which is four spacings of the lower half of the modes. The modes have Bose–Einstein statistics, and the structure is frozen at every temperature. Anharmonicity, the long free paths of sound waves, any electrons' heat and a film's interfaces are left out.", "known_error": "It usually reads low, and it failed its check on films. For about 55 bulk oxide glasses at room temperature, it gave a median 0.8 of the measured value, and 0.65 to 1.1 for eight in ten. About a quarter of those were measured as diffusivities, which we multiplied by our own heat capacities. For 19 oxide and nitride films the median was 0.8 too, but that range was 0.5 to 1.6, and it predicted the changes between one laboratory's films no better than assuming none. In–Zn and In–Ga–Zn oxides read 0.45 to 0.75, and no oxide of Hf or Zr could be checked. Other temperatures are nearly unchecked, and the cold values can be much lower still, as Si₃N₄'s was at 100 K.", "at_300_k_w_per_m_k": 0.775, "along_x_y_and_z_at_300_k_w_per_m_k": [0.793, 0.761, 0.77], "by_temperature_w_per_m_k": {"100 K": 0.417, "150 K": 0.557, "200 K": 0.656, "250 K": 0.725, "300 K": 0.775, "400 K": 0.836, "500 K": 0.871, "600 K": 0.891}}, "dielectric_response": {"method": "Perturbation theory in r²SCAN+rVV10 by our DFT code, on a shifted 2×2×2 mesh, with the ions' part from the harmonic modes at Γ. One soft mode can dominate that part in a cell.", "known_error": "These weren't themselves checked against measurements. In 356 oxide cells both constants were a median 2% above those of a method in VASP, whose static constant erred by about 25% against measured oxides. That one was 1.6 to 1.8 times too high for five of nine films with much La or Zr, and only 0.4 to 0.6 of the four highest measured constants, those of Nb₂O₅, SrTa₂O₆, LaLuO₃ and a bismuth borate.", "electronic_dielectric_constant": 4.09, "static_dielectric_constant": 16.0, "mean_born_charges_e": {"Al": 2.91, "In": 3.36, "O": -2.05, "Sn": 3.99}}, "run_times": ["r²SCAN+rVV10 relaxation, perturbation theory with a field and Allen–Feldman sums in our DFT code (99 atoms): 658 s on 16 vCPUs (AMD EPYC)."]}